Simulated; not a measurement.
{"title": "The residual resistivity of HfN (rock salt) with Ta on sites of Hf, 2.9 for each 100 of all its sites, which is 6% of its Hf sites", "composition, at.%": {"Hf": 47.1, "N": 50.0, "Ta": 2.9}, "the perfect crystal": "HfN (rock salt), Fm-3m (225)", "series": ["The residual resistivity of HfN (rock salt) with Ta on sites of Hf", "The residual resistivity of HfN (rock salt) with defects, about 3 for each 100 of all the crystal's sites", "The residual resistivity of nitrides with Ta on sites of the other element, about 3 for each 100 of all the crystal's sites"], "method": "The Kubo–Greenwood formula, summed by our own script on the levels and velocities of plane-wave PAW DFT in VASP 6.6.1, in r²SCAN, PBEsol and LDA, all on structures that PBEsol relaxed at 520 eV on 2×2×2 k-points. Each method has one self-consistent run on each cell, on 8 other inequivalent k-points, at 400 eV, with a Gaussian smearing of 0.1 eV and the PBE PAW datasets N, Hf_pv and Ta. The runs have no spin, and no moments were tried. A periodic cell conducts perfectly by itself, so each one's conductivity, as a mean over directions, was summed with an added scattering rate η of 0.1 to 0.5 eV (a Lorentzian's half width), and fitted to 1/(ρ + aη) + cη. The result is the cells' mean ρ, and the extrapolation is our own. The atoms are at rest, so it leaves out phonons, as well as grain boundaries, surfaces, spin–orbit coupling and localisation beyond the cell.", "structures found by": "Three supercells of different shapes each had 104 Hf and 104 N sites. In each, 6 random Hf atoms were replaced by Ta. Each cell was shaken and relaxed on the learned potential PET-MAD, and PBEsol then relaxed its atoms and its cell. The disorder is frozen in, and wasn't annealed. We didn't calculate whether the crystal would hold so much, or would hold it in this form, so a real film may instead have other defects, clusters or a second phase.", "our tests": "We compared about 680 of our results with about 3 defects for each 100 sites, in PBEsol, with the dilute limit by another method and program, which they needn't match exactly. In hosts with ample carriers, about 530 defects with no spin gave a median of 0.99 times that limit, with four fifths between 0.78 and 1.22 times, and all between 0.3 and 2.5. Another 70 weak scatterers, whose limit is under 5 µΩ·cm, gave 0.8 to 2.3 times, and 34 that were run with spin 0.2 to 1.9. In semimetals and other hosts with few carriers, 46 gave 0.1 to 3.3 times. That leaves out the cases that we call unresolved and ten whose guests lay in another place, and no larger amount was compared. The functionals share these errors, so their spread is no bound on them.", "lab check": "This method narrowly passed its lab check on crystals. r²SCAN (or PBEsol, for three with moments) was off by a factor of 1.32 on average, where our limit for passing is 1.35, against the measured residual resistivities of 21 crystals with 2 to 26% of vacancies or solutes. It gave 0.6 to 1.3 times the measured value, but 3.5 times for one nitride whose perfect crystal is unstable. It put in the right order all ten pairs that differ only in amount, and whose measured values differ by over 20%. None had interstitials or exchanged atoms, and none was of NiAl, TiN, Ru, Mo, Rh or Ir.", "doubts": ["Some of these results are doubtful; see the notes after them."], "results": {"r²SCAN": {"the residual resistivity, in µΩ·cm": 7.5, "the same from each cell alone, µΩ·cm": [8.2, 8.1, 6.0], "the same from η of 0.2 to 0.6 eV, µΩ·cm": 9.1, "the same for the perfect crystal, which should give zero, µΩ·cm": 0.1, "states at the Fermi level, per eV and atom": 0.27, "the perfect crystal's states there": 0.28}, "PBEsol": {"the residual resistivity, in µΩ·cm": 6.6, "the same from each cell alone, µΩ·cm": [7.1, 7.4, 5.3], "the same from η of 0.2 to 0.6 eV, µΩ·cm": 8.1, "the same for the perfect crystal, which should give zero, µΩ·cm": 0.1, "states at the Fermi level, per eV and atom": 0.28, "the perfect crystal's states there": 0.29}, "LDA": {"the residual resistivity, in µΩ·cm": 6.5, "the same from each cell alone, µΩ·cm": [7.0, 7.0, 5.3], "the same from η of 0.2 to 0.6 eV, µΩ·cm": 7.9, "the same for the perfect crystal, which should give zero, µΩ·cm": 0.1, "states at the Fermi level, per eV and atom": 0.28, "the perfect crystal's states there": 0.29}}, "the methods' range, as % of their mean": 15, "the resistivity over the number of defects for each 100 of all the sites, µΩ·cm": {"r²SCAN": 2.6, "PBEsol": 2.3, "LDA": 2.3}, "each element's rough share of the states at the Fermi level within the atoms' spheres, in r²SCAN, %": {"Hf": 74, "N": 17, "Ta": 9}, "the relaxed cells, in PBEsol": {"density, g/cm³": 14.2, "the perfect crystal's density, g/cm³": 14.1, "swelling over the perfect crystal with as many sites, % by volume (unsure by 0.5 points or more)": -0.5, "the largest principal strain of any cell against the perfect crystal, at equal volumes, % (unsure by up to 2 points)": 0.3, "rms move of the atoms from their sites, Å": 0.02, "shortest and typical distance from an atom of the first element to the nearest of the second, Å": {"Ta–Ta": [3.05, 4.79], "Ta–Hf": [3.09, 3.13], "Ta–N": [2.21, 2.24], "Hf–Hf": [3.12, 3.15], "Hf–N": [2.21, 2.23], "N–N": [3.12, 3.15]}}, "the first cell": {"vectors, Å": [[6.735, -8.966, 6.732], [-11.197, -6.706, -0.003], [4.487, -6.726, -11.219]], "atoms, Å": [["N", -2.21, -17.92, -4.49], ["N", -2.24, -8.96, -8.98], ["N", 6.74, -15.69, -2.26], ["N", 8.98, -13.44, -2.26], ["N", 0.02, -17.93, -2.26], ["N", 2.26, -11.19, -6.72], ["N", 4.49, -8.96, -6.72], ["N", -4.47, -13.44, -6.72], ["N", 0.02, -15.69, -4.49], ["N", 2.25, -13.44, -4.48], ["N", 4.5, -11.2, -4.48], ["N", -4.46, -15.68, -4.5], ["N", 2.27, -15.68, -2.25], ["N", 4.49, -13.44, -2.24], ["N", 6.74, -11.22, -2.25], ["N", -2.23, -15.67, -2.25], ["N", -4.47, -8.96, -6.73], ["N", 4.49, -15.68, 0.0], ["N", 6.74, -13.45, 0.0], ["N", -2.21, -17.92, -0.01], ["N", -2.23, -11.2, -6.73], ["N", 0.01, -8.97, -6.73], ["N", 2.26, -6.72, -6.72], ["N", -6.72, -11.19, -6.73], ["N", -2.22, -13.44, -4.49], ["N", 0.01, -11.2, -4.49], ["N", 2.25, -8.96, -4.49], ["N", 4.48, -6.73, -4.49], ["N", -4.47, -11.19, -4.5], ["N", 0.01, -13.43, -2.24], ["N", 2.26, -11.22, -2.25], ["N", 4.5, -8.96, -2.25], ["N", -4.47, -13.43, -2.25], ["N", 0.02, -15.68, 0.01], ["N", 2.26, -13.44, 0.0], ["N", 4.49, -11.21, 0.0], ["N", -4.46, -15.68, 0.01], ["N", -4.47, -6.71, -4.5], ["N", 4.5, -13.45, 2.24], ["N", 6.74, -11.21, 2.24], ["N", -2.23, -15.67, 2.24], ["N", -2.22, -8.96, -4.49], ["N", 0.01, -6.72, -4.49], ["N", 2.24, -4.49, -4.49], ["N", -6.72, -8.95, -4.5], ["N", -2.22, -11.21, -2.25], ["N", 0.01, -8.96, -2.25], ["N", 2.25, -6.72, -2.26], ["N", -6.71, -11.2, -2.24], ["N", -2.22, -13.44, 0.01], ["N", 0.02, -11.2, 0.0], ["N", 2.25, -8.96, 0.01], ["N", 4.49, -6.73, 0.01], ["N", -4.47, -11.2, 0.01], ["N", 0.01, -13.44, 2.23], ["N", 2.26, -11.2, 2.24], ["N", 4.5, -8.95, 2.24], ["N", -4.47, -13.43, 2.23], ["N", -6.72, -6.71, -2.24], ["N", 2.25, -13.44, 4.49], ["N", 4.49, -11.19, 4.49], ["N", -4.47, -15.66, 4.49], ["N", -4.47, -8.95, -2.24], ["N", -2.23, -6.71, -2.25], ["N", 0.0, -4.48, -2.25], ["N", -8.95, -8.95, -2.24], ["N", -2.22, -8.95, 0.0], ["N", 0.01, -6.72, -0.01], ["N", 2.25, -4.48, 0.01], ["N", -6.72, -8.94, 0.01], ["N", -2.24, -11.2, 2.24], ["N", 0.01, -8.96, 2.24], ["N", 2.26, -6.71, 2.24], ["N", -6.71, -11.19, 2.23], ["N", -2.24, -13.44, 4.5], ["N", 0.0, -11.19, 4.49], ["N", 2.26, -8.96, 4.49], ["N", 4.48, -6.73, 4.49], ["N", 0.02, -17.91, -6.72], ["N", -6.73, -4.47, 0.0], ["N", 6.74, -17.93, -4.48], ["N", 8.99, -15.68, -4.48], ["N", 0.02, -20.15, -4.49], ["N", -4.48, -6.72, 0.0], ["N", -2.24, -4.48, 0.0], ["N", 0.0, -2.23, 0.0], ["N", -8.96, -6.71, 0.0], ["N", -4.48, -8.96, 2.25], ["N", -2.24, -6.72, 2.24], ["N", 0.01, -4.47, 2.24], ["N", -4.46, -15.67, -8.98], ["N", 2.25, -15.69, -6.72], ["N", 4.51, -13.45, -6.73], ["N", 6.74, -11.2, -6.73], ["N", -2.23, -15.68, -6.72], ["N", 2.25, -17.93, -4.49], ["N", 4.49, -15.69, -4.48], ["N", 6.75, -13.44, -4.48], ["N", -2.23, -13.45, -8.98], ["N", 0.0, -11.19, -8.98], ["N", 2.25, -8.96, -8.97], ["N", 4.47, -6.72, -8.99], ["N", -4.47, -11.18, -8.99], ["N", 0.01, -13.44, -6.72], ["Hf", 6.74, -13.44, -6.73], ["Hf", 2.25, -20.17, -4.49], ["Hf", 4.5, -17.93, -4.48], ["Hf", 6.74, -15.68, -4.51], ["Hf", 8.99, -13.44, -4.51], ["Hf", 0.02, -13.44, -8.97], ["Hf", 2.24, -11.2, -8.97], ["Hf", 4.5, -8.95, -8.97], ["Hf", 0.0, -15.68, -6.74], ["Hf", 2.26, -13.44, -6.73], ["Hf", 4.49, -11.21, -6.73], ["Hf", 0.01, -17.93, -4.5], ["Hf", 2.24, -15.68, -4.48], ["Hf", 4.5, -13.44, -4.49], ["Hf", 6.75, -11.21, -4.5], ["Hf", 0.03, -20.18, -2.24], ["Hf", 2.25, -17.9, -2.24], ["Hf", 4.52, -15.68, -2.23], ["Hf", 6.74, -13.46, -2.23], ["Hf", -2.24, -11.21, -8.97], ["Hf", 0.01, -8.94, -8.96], ["Hf", 2.23, -6.72, -8.96], ["Hf", -4.46, -15.67, -6.75], ["Hf", -2.24, -13.44, -6.75], ["Hf", 0.02, -11.21, -6.73], ["Hf", 2.24, -8.95, -6.74], ["Hf", 4.5, -6.72, -6.75], ["Hf", -2.21, -15.69, -4.49], ["Hf", 0.02, -13.45, -4.47], ["Hf", 2.25, -11.19, -4.48], ["Hf", 4.48, -8.96, -4.48], ["Hf", -2.21, -17.9, -2.24], ["Hf", 2.25, -13.47, -2.25], ["Hf", 4.49, -11.19, -2.24], ["Hf", 0.03, -17.91, -0.02], ["Hf", 2.24, -15.68, -0.01], ["Hf", 4.51, -13.45, 0.0], ["Hf", 6.73, -11.2, -0.01], ["Hf", -4.48, -11.21, -6.76], ["Hf", -2.23, -8.95, -6.74], ["Hf", 2.24, -4.49, -6.74], ["Hf", -4.46, -13.44, -4.48], ["Hf", -2.22, -11.2, -4.49], ["Hf", 0.02, -8.94, -4.49], ["Hf", 2.24, -6.74, -4.49], ["Hf", -4.46, -15.68, -2.25], ["Hf", -2.22, -13.45, -2.24], ["Hf", 0.03, -11.18, -2.24], ["Hf", 4.48, -6.73, -2.24], ["Hf", -2.21, -15.68, -0.01], ["Hf", 0.02, -13.45, -0.01], ["Hf", 2.25, -11.19, -0.01], ["Hf", 4.48, -8.97, -0.01], ["Hf", -2.22, -17.91, 2.24], ["Hf", 0.02, -15.68, 2.25], ["Hf", 2.26, -13.44, 2.24], ["Hf", 4.5, -11.2, 2.24], ["Hf", -6.71, -11.19, -4.48], ["Hf", -4.47, -8.95, -4.49], ["Hf", -2.22, -6.72, -4.5], ["Hf", 0.01, -4.49, -4.5], ["Hf", -4.47, -11.19, -2.25], ["Hf", -2.24, -8.96, -2.25], ["Hf", 0.02, -6.73, -2.24], ["Hf", 2.24, -4.48, -2.24], ["Hf", -4.47, -13.44, -0.01], ["Hf", -2.23, -11.2, -0.01], ["Hf", 0.02, -8.96, -0.01], ["Hf", 2.25, -6.73, -0.02], ["Hf", -4.46, -15.66, 2.26], ["Hf", -2.24, -13.43, 2.26], ["Hf", 0.01, -11.2, 2.24], ["Hf", 2.25, -8.96, 2.26], ["Hf", 4.5, -6.71, 2.27], ["Hf", -2.23, -15.67, 4.48], ["Hf", 0.02, -13.44, 4.48], ["Hf", 2.24, -11.2, 4.49], ["Hf", 4.5, -8.97, 4.49], ["Hf", -6.71, -8.95, -2.25], ["Hf", -4.48, -6.72, -2.25], ["Hf", -2.24, -4.47, -2.25], ["Hf", 0.01, -2.24, -2.24], ["Hf", -6.71, -11.19, -0.01], ["Hf", -4.47, -8.95, 0.0], ["Hf", -2.23, -6.71, 0.0], ["Hf", 0.01, -4.48, -0.01], ["Hf", -4.48, -11.21, 2.27], ["Hf", -2.23, -8.96, 2.25], ["Hf", 0.0, -6.72, 2.24], ["Hf", 2.26, -4.49, 2.26], ["Hf", -2.23, -11.21, 4.49], ["Hf", 0.01, -8.96, 4.49], ["Hf", -8.96, -8.94, 0.01], ["Hf", -6.73, -6.71, 0.0], ["Hf", -4.48, -4.48, 0.0], ["Hf", -2.23, -2.24, 0.0], ["Hf", -4.45, -15.65, 6.72], ["Hf", -6.72, -8.96, 2.26], ["Ta", -2.21, -17.93, -6.74], ["Ta", -4.47, -13.42, -8.96], ["Ta", 0.01, -15.68, -2.24], ["Ta", 0.01, -6.73, -6.74], ["Ta", 2.26, -8.96, -2.24], ["Ta", -4.48, -13.41, 4.48]]}, "notes_on_the_results": {"doubts": ["In r²SCAN, PBEsol and LDA a higher range of η moves the value by over 20%."]}, "run_times": ["relaxations with the learned potential PET-MAD, and not DFT, 4 runs (208 atoms): 17 to 28 s each on 4 vCPUs (AMD EPYC, Intel Xeon).", "PBEsol relaxation, in VASP, 4 runs (208 atoms): 1,002 to 2,553 s each on 32 vCPUs (AMD EPYC, Intel Xeon).", "r²SCAN single point with optical matrix elements, in VASP, 6 runs (208 atoms): 1,180 to 5,189 s each on 32 vCPUs (AMD EPYC, Intel Xeon).", "PBEsol single point with optical matrix elements, in VASP, 6 runs (208 atoms): 1,221 to 3,509 s each on 32 vCPUs (AMD EPYC, Intel Xeon).", "LDA single point with optical matrix elements, in VASP, 6 runs (208 atoms): 1,172 to 2,481 s each on 32 vCPUs (AMD EPYC)."]}